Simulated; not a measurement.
{"formula": "TiFeRuGe", "space_group": "F-43m", "property": "relaxed structure and formation energy", "method": {"name": "r²SCAN", "program": "dft", "known_error": "On alloys and other crystals with few anions or none in our tests, it missed measured formation enthalpies by 0.05 eV per atom and volumes by 1.5% on average. Its competing phases and elements may have used any of our builds. Put on one zero, their energies agreed within 0.13 meV per atom in nine of ten, but about one magnetic run in fifty ended in another state."}, "notes": ["A learned potential took the relaxation's first steps, and DFT finished it. No distortion of lower symmetry was looked for, except any that an order of spins or orbitals brings, so the crystal may be unstable against one.", "The hull is built from a list of measured and predicted phases of these elements, in the same method. Most of those were relaxed by a learned potential and then loosely by DFT, which in a few left the potential's cell as it was.", "In our tests the cohesive energies of 22 transition metals missed by 0.4 eV per atom on average, and a compound carries its elements' errors in proportion.", "Our list of phases has no other structure of this formula, so none was compared.", "r²SCAN puts the magnetic metals Cr, Fe and Co too low in energy beside many of their compounds, so one that has been made can seem unstable, most of all where that element is among its competing phases. In our tests, the formation energies of CoSb, Co₂P, Zr₂Co, HfCo₂, FeGe, FeSi and Cr₃Si lay about 0.1 to 0.2 eV per atom above measured ones, but those of Pt's alloys with Cr or Fe (CrPt₃, FePt, FePt₃ and Fe₃Pt) lay about as far below.", "In an intermetallic compound, boride, carbide or silicide of a transition metal, the gap in r²SCAN can be too wide as well as too narrow."], "caution": "Some of these results are doubtful; see the notes after them.", "values": {"formation_energy_eV_per_atom": -0.49, "energy_above_hull_meV_per_atom": 84, "cohesive_energy_eV_per_atom": 5.37, "band_gap_eV": 0.4, "gap_is_direct": false, "least_direct_gap_eV": 0.45, "density_g_per_cm3": 8.94, "volume_Å3_per_atom": 12.88, "magnetic_order": "none", "dimensions_of_bonding": 3, "is_polar": false, "nearest_neighbours_Å": {"Fe–Ge": 2.56, "Ti–Fe": 2.56, "Ti–Ru": 2.56}, "neighbours": {"Ti": "4 Fe at 2.56 Å, 4 Ru at 2.56 Å and 6 Ge at 2.95 Å", "Fe": "4 Ge at 2.56 Å, 4 Ti at 2.56 Å and 6 Ru at 2.95 Å", "Ru": "4 Ti at 2.56 Å, 4 Ge at 2.56 Å and 6 Fe at 2.95 Å", "Ge": "4 Fe at 2.56 Å, 4 Ru at 2.56 Å and 6 Ti at 2.95 Å"}, "lowest_mixture_of_other_formulas": [{"formula": "Ru2TiGe", "space_group": "Fm-3m", "share_of_atoms": 0.5, "formation_energy_eV_per_atom": -0.764, "structure_is_from": "the Materials Project"}, {"formula": "TiFeGe", "space_group": "Pnma", "share_of_atoms": 0.375, "formation_energy_eV_per_atom": -0.513, "structure_is_from": "our own calculations"}, {"formula": "Fe", "share_of_atoms": 0.125}], "energy_above_that_mixture_meV_per_atom": 84}, "structure": {"cell": {"a": 5.907}, "sites": [["Ti", "4a", 0, 0, 0], ["Fe", "4c", 0.25, 0.25, 0.25], ["Ru", "4d", 0.75, 0.75, 0.75], ["Ge", "4b", 0.5, 0.5, 0.5]], "relaxed_in": "r²SCAN", "before_relaxation": {"source": "a calculated one from the Open Quantum Materials Database", "space_group": "F-43m", "cell": {"a": 5.946}, "sites": [["Ti", "4a", 0, 0, 0], ["Fe", "4c", 0.25, 0.25, 0.25], ["Ru", "4d", 0.75, 0.75, 0.75], ["Ge", "4b", 0.5, 0.5, 0.5]]}}, "notes_on_the_results": {"notes": ["With a gap as narrow as this crystal's, r²SCAN can put the wrong valley lowest, as it does in Ge.", "The formation energy is relative to ω-Ti (lower in r²SCAN than its usual form), ferromagnetic bcc Fe, hcp Ru and diamond Ge.", "No lower state came from starting with parallel or opposed spins.", "The band gap is indirect, from Γ to a point near k = (0.85, 0, 0). The least direct gap lies at Γ. Here k is in the reciprocal axes of the conventional cell."]}, "run_times": {"relaxation_and_ground_state": ["The learned potential PET-OMat, first guess at the structure, which DFT may not use (4 atoms): 7 s on 4 vCPUs (Intel Xeon).", "r²SCAN single point (4 atoms, 6×6×6 k-mesh, spin-polarised): 8 s on 4 vCPUs (AMD EPYC).", "r²SCAN relaxation (4 atoms, 7×7×7 k-mesh, 5 steps): 8 s on 4 vCPUs (AMD EPYC).", "r²SCAN relaxation, 2 runs (8 atoms, 392 k-points, spin-polarised, 6 steps): 14 to 22 s each on 16 vCPUs (AMD EPYC).", "r²SCAN single point, 6 runs: from 5 s (4 atoms, 6×6×6 k-mesh, light settings) to 21 s (8 atoms, 256 k-points, spin-polarised, light settings) on 4 vCPUs (AMD EPYC), summing to 65 s.", "r²SCAN single point with band energies, 2 runs (4 atoms, 432 k-points): 5 s (bands at 8 k-points) and 7 s (bands at 97 k-points) on 4 vCPUs (AMD EPYC).", "Together these used 16 vCPU-minutes."]}}